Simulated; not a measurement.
{"formula": "CaPtZnSi2", "space_group": "I-4m2", "property": "relaxed structure and formation energy", "method": {"name": "r²SCAN", "program": "dft", "known_error": "On alloys and other crystals with few anions or none in our tests, it missed measured formation enthalpies by 0.05 eV per atom and volumes by 1.5% on average. Its competing phases and elements may have used any of our builds. Put on one zero, their energies agreed within 0.13 meV per atom in nine of ten, but about one magnetic run in fifty ended in another state."}, "notes": ["A learned potential took the relaxation's first steps, and DFT finished it. No distortion of lower symmetry was looked for, except any that an order of spins or orbitals brings, so the crystal may be unstable against one.", "The values with spin–orbit coupling rest on a further run, with no atom moved. All the others leave it out.", "The hull is built from a list of measured and predicted phases of these elements, in the same method. Most of those were relaxed by a learned potential and then loosely by DFT, which in a few left the potential's cell as it was.", "In our tests the cohesive energies of 22 transition metals missed by 0.4 eV per atom on average, and a compound carries its elements' errors in proportion.", "The states at the Fermi level are averaged over about 0.1 eV.", "The formation energy is relative to fcc Ca, fcc Pt, hcp Zn and diamond Si.", "Our list of phases has no other structure of this formula, so none was compared."], "values": {"formation_energy_eV_per_atom": -0.698, "energy_above_hull_meV_per_atom": 14, "cohesive_energy_eV_per_atom": 4.41, "band_gap_eV": 0.0, "states_at_fermi_level_per_eV_per_atom": 0.28, "unenhanced_sommerfeld_coefficient_mJ_per_K2_per_mol_of_atoms": 0.66, "density_g_per_cm3": 6.88, "volume_Å3_per_atom": 17.23, "magnetic_order": "none", "formation_energy_with_spin_orbit_eV_per_atom": -0.689, "band_gap_with_spin_orbit_eV": 0.0, "states_at_fermi_level_with_spin_orbit_per_eV_per_atom": 0.28, "dimensions_of_bonding": 3, "is_polar": false, "nearest_neighbours_Å": {"Si–Si": 2.36, "Pt–Si": 2.47, "Zn–Si": 2.47, "Ca–Si": 3.13}, "neighbours": {"Ca": "8 Si at 3.13 Å, 4 Pt at 3.28 Å and 4 Zn at 3.28 Å", "Pt": "4 Si at 2.47 Å, 4 Zn at 2.90 Å and 4 Ca at 3.28 Å", "Zn": "4 Si at 2.47 Å, 4 Pt at 2.90 Å and 4 Ca at 3.28 Å", "Si": "1 Si at 2.36 Å, 2 Pt at 2.47 Å, 2 Zn at 2.47 Å and 4 Ca at 3.13 Å"}, "lowest_mixture_of_other_formulas": [{"formula": "Ca2Pt3Si5", "space_group": "Ibam", "share_of_atoms": 0.539, "formation_energy_eV_per_atom": -0.881, "structure_is_from": "the Materials Project"}, {"formula": "Ca2PtSi3", "space_group": "P6/mmm", "share_of_atoms": 0.229, "formation_energy_eV_per_atom": -0.848, "structure_is_by_analogy": true}, {"formula": "Ca4Zn51", "space_group": "R-3", "share_of_atoms": 0.216, "formation_energy_eV_per_atom": -0.196, "structure_is_from": "the Materials Project"}, {"formula": "Si", "share_of_atoms": 0.016}], "energy_above_that_mixture_meV_per_atom": 14}, "structure": {"cell": {"a": 4.104, "c": 10.23}, "sites": [["Ca", "2a", 0, 0, 0], ["Pt", "2c", 0, 0.5, 0.25], ["Zn", "2d", 0, 0.5, 0.75], ["Si", "4e", 0, 0, 0.3849]], "relaxed_in": "r²SCAN", "before_relaxation": {"source": "a calculated one from the Alexandria database", "space_group": "I-4m2", "cell": {"a": 4.119, "c": 10.338}, "sites": [["Ca", "2a", 0, 0, 0], ["Pt", "2c", 0, 0.5, 0.25], ["Zn", "2d", 0, 0.5, 0.75], ["Si", "4e", 0, 0, 0.3862]]}}, "notes_on_the_results": {"notes": ["No lower state came from starting with parallel or opposed spins."]}, "run_times": {"relaxation_and_ground_state": ["The learned potential PET-MAD, first guess at the structure, which DFT may not use (5 atoms): 11 s on 4 vCPUs (Intel Xeon).", "r²SCAN single point, 10 runs: from 7 s (5 atoms, 400 k-points, light settings) to 22 s (10 atoms, 200 k-points, spin-polarised, light settings) on 4 vCPUs (AMD EPYC), summing to 1.8 min.", "r²SCAN single point (10 atoms, 288 k-points, spin-polarised, light settings): 13 s on 16 vCPUs (AMD EPYC).", "r²SCAN relaxation, 2 runs (5 atoms): 13 s (512 k-points, 6 steps) and 19 s (972 k-points, 5 steps) on 4 vCPUs (AMD EPYC).", "r²SCAN single point with band energies (5 atoms, 512 k-points, bands at 210 k-points): 18 s on 4 vCPUs (AMD EPYC).", "r²SCAN single point with density of states (5 atoms, 243 k-points, 1,944-point k-mesh for the density of states): 10 s on 4 vCPUs (AMD EPYC).", "r²SCAN+SOC single point with density of states (5 atoms, 243 k-points, 1,944-point k-mesh for the density of states): 11 s on 16 vCPUs (AMD EPYC).", "Together these used 18 vCPU-minutes."]}}